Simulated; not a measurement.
{"material": "amorphous Zr₀.₇Si₀.₃O₂ on GaN", "family": "amorphous insulators on GaN and silicon carbide", "design": {"channel": "GaN", "host": "Zr", "guest": "Si", "share": 0.3, "nitrogen": 0}, "what": "one cell of amorphous Zr₀.₇Si₀.₃O₂", "formula": "Zr24O68Si10", "method": "Quenched from the melt with the learned potential PET-MAD, which also gave the vibrations, and relaxed with its cell in r²SCAN (our DFT code). The gap with vibrations is from one snapshot, so its difference from the gap at rest is noisy. A gap is at Γ. It passes over one filled level for every 20 anions, and up to as many empty ones that are spread over fewer than ten atoms. The optical permittivity is from r²SCAN in VASP.", "check_against_measurements": {"summary": "Barriers for holes were compared with 18 photoemission values from three groups, mostly of simple oxides on GaN. A change of insulator within one group's values was 0.63 eV off, against 1.03 eV for predicting no change, but among the metal oxides alone it was hardly better than predicting no change. Barriers for electrons failed the same check (1.6 eV off, no better than no change), and oxynitrides, the interface's own dipole and the other properties are unchecked.", "properties": {"barrier for holes": {"bar": "missed, with an error in a change of 0.63 eV, where 0.5 was allowed and predicting no change gives 1.03", "least_change_taken_as_resolved": "0.65 eV"}}, "failed": {"barrier for electrons": "an error in a change of 1.63 eV, against a bar of 0.50 and 1.60 for predicting no change"}}, "known_limit": "Against 12 measured cases on GaN and SiC, ten of this method's conduction edges were within about 0.8 eV, as often high as low. MgO's was about 3 eV too low, and that of an oxide of Al and Ti 1.5 eV too high. So a change in the barrier for electrons between insulators was no better than predicting none.", "caveats": ["By our own rule, a cell is partly crystallised if its cations' strongest Bragg peak is over half a perfect crystal's. Glassy ones have 0.15 to 0.4 of it, and some lie between.", "The hybrid's gaps of these glasses can miss those of real films by about 2 eV either way. Silica's is 9.9 eV against a measured 8.9 (Afanas'ev and Stesmans, 2000), and MgO's barriers on GaN are 2.3 eV for holes and 0.1 for electrons, against a measured 1.2 and 2.8 (Supardan and colleagues, 2019)."], "quench_ps": 13.8, "partly_crystallised": false, "density_g_cm3": 4.265, "optical_permittivity_zz": 3.735, "gap_ev": {"r2scan": 4.563, "hse06": 5.677, "dielectric_dependent_pbe0": 6.624, "dielectric_dependent_pbe0_with_vibrations": 6.357}, "cations": {"Si": {"anions_around": 4.0, "median_bond_angstrom": 1.628}, "Zr": {"anions_around": 6.25, "median_bond_angstrom": 2.126}}, "largest_force_left_ev_angstrom": 0.052, "structure_from_learned_potential": {"lattice_angstrom": [[11.155, 0.0, 0.0], [0.0, 11.155, 0.0], [0.0, 0.0, 11.155]], "sites_fractional": [["Si", 0.9762, 0.1537, 0.285], ["Si", 0.8991, 0.9129, 0.8994], ["O", 0.4098, 0.7082, 0.7936], ["O", 0.9378, 0.884, 0.0394], ["Zr", 0.2847, 0.1335, 0.2856], ["O", 0.5029, 0.7674, 0.2652], ["O", 0.3885, 0.4672, 0.846], ["Zr", 0.4825, 0.3562, 0.214], ["O", 0.1808, 0.4363, 0.4612], ["O", 0.679, 0.2097, 0.8668], ["Si", 0.4465, 0.8799, 0.3359], ["O", 0.6898, 0.9852, 0.1881], ["O", 0.9872, 0.1997, 0.4231], ["Zr", 0.4067, 0.6482, 0.1693], ["Zr", 0.09, 0.5606, 0.5707], ["Zr", 0.6016, 0.9988, 0.5874], ["O", 0.8259, 0.4756, 0.2219], ["O", 0.6321, 0.989, 0.7822], ["O", 0.0362, 0.098, 0.6169], ["O", 0.549, 0.5325, 0.1508], ["Si", 0.3711, 0.1373, 0.7387], ["O", 0.587, 0.6734, 0.9465], ["O", 0.7199, 0.1083, 0.4513], ["O", 0.2818, 0.3556, 0.2366], ["O", 0.4705, 0.1091, 0.6385], ["O", 0.1622, 0.9769, 0.0262], ["O", 0.5437, 0.9653, 0.4067], ["O", 0.965, 0.6093, 0.4445], ["Si", 0.7357, 0.3395, 0.8949], ["O", 0.1079, 0.5012, 0.8861], ["Zr", 0.7034, 0.5791, 0.0394], ["Zr", 0.8867, 0.0392, 0.5242], ["O", 0.0617, 0.7825, 0.2581], ["Zr", 0.1466, 0.1678, 0.0251], ["Zr", 0.1318, 0.4677, 0.0709], ["O", 0.8038, 0.8132, 0.85], ["O", 0.2955, 0.7951, 0.1162], ["O", 0.6644, 0.2874, 0.2323], ["O", 0.9089, 0.6604, 0.6793], ["Zr", 0.0322, 0.3418, 0.8346], ["Zr", 0.8298, 0.8807, 0.197], ["O", 0.2118, 0.6223, 0.6899], ["O", 0.4946, 0.425, 0.3753], ["O", 0.8584, 0.3477, 0.8199], ["Zr", 0.1323, 0.2465, 0.5431], ["O", 0.4915, 0.9024, 0.9666], ["O", 0.5003, 0.8565, 0.6444], ["O", 0.1906, 0.6861, 0.4866], ["O", 0.6769, 0.676, 0.7306], ["O", 0.1677, 0.7564, 0.9108], ["Zr", 0.1443, 0.0101, 0.7398], ["O", 0.3938, 0.9737, 0.2346], ["Zr", 0.1131, 0.7975, 0.0724], ["Zr", 0.5731, 0.5194, 0.4959], ["O", 0.0794, 0.1642, 0.8559], ["O", 0.2877, 0.5622, 0.0461], ["Zr", 0.3491, 0.9599, 0.0487], ["O", 0.7593, 0.8968, 0.5605], ["O", 0.6051, 0.4352, 0.646], ["Zr", 0.9395, 0.623, 0.2563], ["O", 0.7069, 0.6273, 0.4642], ["O", 0.8422, 0.7751, 0.3366], ["O", 0.0918, 0.4875, 0.2565], ["O", 0.0313, 0.3219, 0.0277], ["O", 0.7674, 0.3651, 0.0379], ["O", 0.3135, 0.1352, 0.0934], ["O", 0.4677, 0.1871, 0.2883], ["Si", 0.8137, 0.6755, 0.7908], ["Zr", 0.1368, 0.8487, 0.4197], ["Zr", 0.3372, 0.7523, 0.6055], ["O", 0.2631, 0.2191, 0.4368], ["O", 0.2127, 0.8892, 0.625], ["O", 0.4224, 0.2404, 0.8246], ["O", 0.3487, 0.8327, 0.4314], ["O", 0.2426, 0.3211, 0.9611], ["O", 0.4663, 0.3337, 0.0363], ["O", 0.0086, 0.9183, 0.8092], ["O", 0.828, 0.0392, 0.9062], ["O", 0.188, 0.0023, 0.358], ["O", 0.244, 0.1755, 0.6743], ["Zr", 0.8328, 0.7354, 0.5168], ["Si", 0.2219, 0.4613, 0.3225], ["Si", 0.7906, 0.3413, 0.1806], ["Zr", 0.6291, 0.1064, 0.3017], ["O", 0.3108, 0.5753, 0.2978], ["O", 0.3157, 0.03, 0.8269], ["O", 0.786, 0.1048, 0.6717], ["O", 0.0324, 0.6246, 0.0898], ["O", 0.9811, 0.8806, 0.5067], ["O", 0.8287, 0.5888, 0.9033], ["Zr", 0.2563, 0.6153, 0.863], ["Si", 0.7348, 0.0903, 0.8067], ["O", 0.7976, 0.7031, 0.1333], ["O", 0.882, 0.2351, 0.2108], ["Si", 0.3829, 0.3394, 0.9214], ["O", 0.453, 0.6072, 0.5904], ["Zr", 0.5387, 0.5449, 0.7673], ["Zr", 0.5604, 0.8212, 0.8272], ["O", 0.9176, 0.0201, 0.2994], ["O", 0.0717, 0.386, 0.6569], ["O", 0.1009, 0.1635, 0.2093], ["O", 0.6399, 0.447, 0.8846]]}, "structure_after_r2scan": {"lattice_angstrom": [[10.974, 0.02, 0.073], [0.02, 11.202, 0.06], [0.073, 0.06, 11.27]], "sites_fractional": [["Si", 0.9748, 0.1519, 0.2876], ["Si", 0.8945, 0.9128, 0.899], ["O", 0.4158, 0.7028, 0.7943], ["O", 0.9335, 0.8808, 0.0362], ["Zr", 0.283, 0.1293, 0.2873], ["O", 0.5038, 0.766, 0.2646], ["O", 0.3889, 0.466, 0.8436], ["Zr", 0.4801, 0.3554, 0.2113], ["O", 0.1802, 0.4392, 0.4596], ["O", 0.678, 0.212, 0.8639], ["Si", 0.4467, 0.878, 0.335], ["O", 0.69, 0.987, 0.1897], ["O", 0.9858, 0.1977, 0.4235], ["Zr", 0.4099, 0.6502, 0.1643], ["Zr", 0.0882, 0.5612, 0.5732], ["Zr", 0.5982, 0.9963, 0.5855], ["O", 0.8267, 0.4726, 0.218], ["O", 0.6293, 0.9908, 0.7782], ["O", 0.0419, 0.0963, 0.6149], ["O", 0.5499, 0.5288, 0.1512], ["Si", 0.3732, 0.1428, 0.7399], ["O", 0.5894, 0.6857, 0.9637], ["O", 0.7194, 0.1064, 0.4542], ["O", 0.2769, 0.3617, 0.2311], ["O", 0.4697, 0.111, 0.6367], ["O", 0.1621, 0.9775, 0.0275], ["O", 0.5433, 0.9639, 0.4047], ["O", 0.9668, 0.6136, 0.4434], ["Si", 0.7351, 0.3403, 0.8951], ["O", 0.1093, 0.5015, 0.8911], ["Zr", 0.7051, 0.582, 0.0412], ["Zr", 0.8885, 0.0384, 0.5279], ["O", 0.0539, 0.7869, 0.2517], ["Zr", 0.1461, 0.1677, 0.0271], ["Zr", 0.1341, 0.4666, 0.0739], ["O", 0.8006, 0.8136, 0.8457], ["O", 0.2965, 0.7958, 0.112], ["O", 0.663, 0.2893, 0.2343], ["O", 0.9104, 0.6596, 0.6786], ["Zr", 0.0383, 0.3428, 0.8367], ["Zr", 0.8309, 0.8807, 0.1995], ["O", 0.2136, 0.6177, 0.6904], ["O", 0.4833, 0.4247, 0.3709], ["O", 0.8621, 0.3496, 0.823], ["Zr", 0.1327, 0.2479, 0.5434], ["O", 0.4927, 0.9055, 0.9629], ["O", 0.5018, 0.8539, 0.6443], ["O", 0.1888, 0.6901, 0.4922], ["O", 0.6764, 0.6708, 0.737], ["O", 0.168, 0.7578, 0.9076], ["Zr", 0.1459, 0.0133, 0.7435], ["O", 0.3911, 0.9706, 0.2349], ["Zr", 0.1125, 0.7966, 0.0672], ["Zr", 0.5701, 0.5127, 0.4893], ["O", 0.0778, 0.1644, 0.8607], ["O", 0.2911, 0.5634, 0.0434], ["Zr", 0.3513, 0.9624, 0.0496], ["O", 0.7602, 0.8964, 0.5656], ["O", 0.603, 0.4272, 0.6379], ["Zr", 0.9364, 0.6213, 0.2559], ["O", 0.7083, 0.6206, 0.4678], ["O", 0.8343, 0.7765, 0.339], ["O", 0.0864, 0.4879, 0.2576], ["O", 0.032, 0.3226, 0.0309], ["O", 0.7646, 0.3603, 0.0371], ["O", 0.3141, 0.1361, 0.0954], ["O", 0.4671, 0.1849, 0.2854], ["Si", 0.8162, 0.6747, 0.792], ["Zr", 0.1326, 0.8426, 0.4086], ["Zr", 0.3369, 0.7534, 0.6057], ["O", 0.2624, 0.2194, 0.4338], ["O", 0.2225, 0.8894, 0.642], ["O", 0.4298, 0.2435, 0.8224], ["O", 0.347, 0.8313, 0.431], ["O", 0.2433, 0.3189, 0.9578], ["O", 0.4686, 0.3341, 0.0343], ["O", 0.0074, 0.9205, 0.8105], ["O", 0.8205, 0.0372, 0.9076], ["O", 0.1855, 0.001, 0.3643], ["O", 0.2449, 0.1841, 0.6772], ["Zr", 0.831, 0.7354, 0.5159], ["Si", 0.2194, 0.4652, 0.321], ["Si", 0.7906, 0.3398, 0.1778], ["Zr", 0.6325, 0.1077, 0.3035], ["O", 0.3059, 0.5811, 0.2924], ["O", 0.3165, 0.0383, 0.8301], ["O", 0.7933, 0.1063, 0.6744], ["O", 0.035, 0.6246, 0.0921], ["O", 0.9831, 0.8788, 0.5056], ["O", 0.8344, 0.5923, 0.9062], ["Zr", 0.2575, 0.6156, 0.862], ["Si", 0.7323, 0.0914, 0.8051], ["O", 0.7999, 0.7008, 0.1387], ["O", 0.8799, 0.2316, 0.2115], ["Si", 0.3862, 0.3393, 0.9197], ["O", 0.4561, 0.6049, 0.5879], ["Zr", 0.5389, 0.5385, 0.7557], ["Zr", 0.563, 0.8197, 0.8285], ["O", 0.9171, 0.0186, 0.3005], ["O", 0.0715, 0.3868, 0.6581], ["O", 0.1014, 0.1613, 0.2112], ["O", 0.6422, 0.4512, 0.8805]]}, "run_times": ["r²SCAN and HSE06 on the channel's crystal in our DFT code (4 atoms): 11 s on 16 vCPUs (Intel Xeon).", "melt, quench and vibrations of the glass with PET-MAD, 6 runs (102 atoms): 1,764 to 1,959 s each on 4 vCPUs (AMD EPYC).", "r²SCAN relaxation of the glass in our DFT code, 6 runs (102 atoms): 129 to 312 s each on 16 vCPUs (AMD EPYC, Intel Xeon).", "levels of the glass in our DFT code, once with HSE06 and twice with dielectric-dependent PBE0, 6 runs (102 atoms): 191 to 314 s each on 16 vCPUs (AMD EPYC, Intel Xeon).", "melt and quench of the insulator on the channel with PET-MAD, 10 runs (288 atoms): 679 to 1,667 s each on 16 vCPUs (AMD EPYC, Intel Xeon).", "r²SCAN relaxation of the stack in our DFT code, 10 runs (378 atoms): 365 to 804 s each on 16 vCPUs (AMD EPYC, Intel Xeon)."]}